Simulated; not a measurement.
{"formula": "Tl2SnTe5", "space_group": "I4/mcm", "property": "Bader charges", "method": {"name": "r²SCAN+rVV10, with Bader's analysis of the density", "program": "our DFT code", "known_error": "In our tests on over 100 crystals, our DFT code's and VASP's mean charges of an element differed by 0.01 e in the median, and by about 0.3 e at most, in perchlorates, where our DFT code's match a calculation with all the electrons."}, "notes": ["Sites are numbered by element in the order of the structure's list, and are given only where an element's atoms differ by 0.05 e or more.", "A Bader charge is not an oxidation state: in a salt it's usually smaller, and in an alloy it also counts how the atoms share the space.", "Our own script averages the atoms' charges, and gives any maximum of the density on a bond between two like atoms of a non-metal or metalloid to those atoms.", "Electrons between the atoms, as in an electride, count as an atom's unless the density has a maximum there.", "The values leave out spin–orbit coupling."], "caution": "The crystal's structure or ground state is in some doubt; see the notes after the results.", "values": {"mean_charges_e": {"Tl": 0.5, "Sn": 0.77, "Te": -0.35}, "charges_of_unlike_sites_e": {"Tl1": 0.44, "Tl2": 0.55, "Te1": 0.05, "Te2": -0.45}, "mean_basin_volumes_Å3": {"Tl": 29.9, "Sn": 23.4, "Te": 36.8}}, "structure": {"cell": {"a": 8.376, "c": 15.229}, "sites": [["Tl", "4a", 0, 0, 0.25], ["Tl", "4c", 0, 0, 0], ["Sn", "4b", 0, 0.5, 0.25], ["Te", "4d", 0, 0.5, 0], ["Te", "16l", 0.185, 0.685, 0.1354]], "relaxed_in": "r²SCAN+rVV10", "starting_structure": "a calculated one from the Materials Project"}, "ground_state": {"method": "r²SCAN+rVV10", "program": "our DFT code", "energy_above_hull_meV_per_atom": 0, "magnetic_order": "none"}, "notes_on_the_results": {"notes": ["The remaining notes are on the crystal's structure and ground state.", "The ground state's bands, in r²SCAN+rVV10, touch or overlap only slightly, and that functional can close a real gap."]}, "run_times": {"this_property": ["Our DFT code, r²SCAN+rVV10 single point with Bader charges (16 atoms, 75 k-points): 60 s on 4 vCPUs (Intel Xeon)."]}}